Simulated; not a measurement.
{"formula": "Sr3PtZn2", "space_group": "Pnma", "property": "electric field gradients and quadrupole couplings", "method": {"name": "r²SCAN", "program": "dft", "known_error": "These runs use's own PAW data, which differ from the ground state's."}, "notes": ["The gradients are for atoms at rest. Vzz is the tensor's principal value of largest size. A coupling is the size of eQVzz/h, for the isotope's tabulated quadrupole moment Q (Stone, IAEA, INDC(NDS)-0833, 2021). A site's number counts its element's sites in the structure's order.", "Spin–orbit coupling is left out, which can move the gradients at and beside Pt. In our tests it moved some heavy elements' by next to nothing, and Bi's in Bi₂Se₃ by over half.", "We haven't compared a gradient at Pt with measurement, so the known error doesn't cover it."], "caution": "Some of these results are doubtful; see the notes after them.", "structure": {"cell": {"a": 12.718, "b": 4.44, "c": 12.998}, "sites": [["Sr", "4c", 0.0591, 0.25, 0.1268], ["Sr", "4c", 0.2167, 0.25, 0.7958], ["Sr", "4c", 0.3872, 0.25, 0.0509], ["Pt", "4c", 0.1234, 0.25, 0.3679], ["Zn", "4c", 0.2906, 0.25, 0.4844], ["Zn", "4c", 0.4681, 0.25, 0.8141]], "relaxed_in": "r²SCAN", "starting_structure": "a calculated one from the Alexandria database"}, "values": {"sites": {"Sr1": {"Vzz_1e21_V_per_m2": -3.16, "asymmetry": 0.61, "isotope": "87Sr", "quadrupole_coupling_size_MHz": 23.3, "highest_NQR_line_MHz": 3.76}, "Sr2": {"Vzz_1e21_V_per_m2": 3.4, "asymmetry": 0.63, "isotope": "87Sr", "quadrupole_coupling_size_MHz": 25.1, "highest_NQR_line_MHz": 4.05}, "Sr3": {"Vzz_1e21_V_per_m2": 4.99, "asymmetry": 0.81, "isotope": "87Sr", "quadrupole_coupling_size_MHz": 36.8, "highest_NQR_line_MHz": 5.79}, "Pt": {"Vzz_1e21_V_per_m2": 14.5, "asymmetry": 0.21, "Vzz_axis": "at 88° to its shortest bond (to Zn)"}, "Zn1": {"Vzz_1e21_V_per_m2": -5.98, "asymmetry": 0.36, "isotope": "67Zn", "quadrupole_coupling_size_MHz": 17.7, "highest_NQR_line_MHz": 5.17}, "Zn2": {"Vzz_1e21_V_per_m2": 6.1, "asymmetry": 0.88, "isotope": "67Zn", "quadrupole_coupling_size_MHz": 18.0, "highest_NQR_line_MHz": 4.85}}}, "ground_state": {"method": "r²SCAN", "program": "dft", "energy_above_hull_meV_per_atom": 7, "magnetic_order": "none"}, "notes_on_the_results": {"notes": ["By Löwdin's projections in the DFT code, Pt's d orbitals hold 9.27 electrons, and dxy + dx²−y² − (dxz + dyz)/2 − dz² is −0.01, with z along the axis of Vzz. These counts move charge from anions to cations, so they compare only between sites with like neighbours, and to about 0.03 electron. A positive imbalance makes Vzz more positive, but uneven p orbitals, which aren't counted, often outweigh it.", "The gradient at Pt is what is left of large parts that cancel.", "At Sr1, Sr2, Sr3, Zn1 and Zn2, a coarser mesh of k-points may change the gradient by up to a quarter, or by 0.04 × 10²¹ V/m² where it is small.", "Where the asymmetry is near 1, Vzz's sign and axis say little."]}, "run_times": {"this_property": ["r²SCAN single point with electric field gradients (24 atoms, 264 k-points): 74 s on 16 vCPUs (Intel Xeon).", "r²SCAN single point with electric field gradients on a coarser k-mesh as a check (24 atoms, 126 k-points): 5.0 min on 4 vCPUs (Intel Xeon).", "r²SCAN single point (24 atoms, 126 k-points, spin-polarised): 3.4 min on 16 vCPUs (AMD EPYC).", "Together these used 94 vCPU-minutes."]}}